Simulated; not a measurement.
{"film": "amorphous Ga–Zn oxide (Ga:Zn = 1:1)", "defect": "one H in an oxygen vacancy", "method": "Plane-wave PAW DFT in VASP 6.6.1, with the potentials In_d, Ga_d_GW, Zn, O and H, at 450 eV, in a periodic amorphous cell of about 72 metal atoms, made self-consistent at the one k-point (¼, ¼, ¼). Each run begins with a rough one in PBEsol, which in a charged cell gives a BRMIX warning, as it starts from neutral atoms. Every run is a single point at a structure that r²SCAN relaxed in our DFT code, in a cell that a learned potential had quenched. A defect's structure is a minimum from a search about one site. It needn't be the lowest there, nor its charge the stable one. The cell has one defect for about 100 O, and a uniform background cancels any charge. Its O are matched to the perfect film's by the least movement, which also names any vacant site, and a distance from the defect is from the nearest of that site and its H. r²SCAN and LAK are meta-GGAs, and HSE06 is a screened hybrid. A quadrupole coupling, as NMR sees it, is C_Q = eQV_zz/h, where V_zz is the largest principal value in size of the electric field gradient at the nucleus, with the atoms at rest and no spin. η is that tensor's asymmetry, from 0 to 1, and near 1 the sign of C_Q means little. Q is 2.85783 for ²H, −25.58 for ¹⁷O, 772 for ¹¹⁵In, 107 for ⁷¹Ga and 122 for ⁶⁷Zn, in mb (Pyykkö, Mol. Phys. 116, 1328, 2018), the last good to 8%. The cores are frozen, so their polarisation is left out. The atoms described are any H, any hydroxyl's O, the nearest metal to any H on metal and, where electrons are trapped, the nearby metal or pair of metals whose spheres gain most s electrons in r²SCAN. Beside an H, those must also match the metals that hold the electrons in our DFT code. If that leaves no O or no metal, the most changed one is added, which is that within 4 Å whose 1s level the defect moves most, up or down. In, Ga and Zn count as bonded to O within 2.65, 2.35 and 2.5 Å, and to H within 2.45, 2.2 and 2.25, and H to O within 1.3.", "film's_making": "The film is modelled by 8 cubic, periodic and stoichiometric cells of 162 atoms, with no surface and no hydrogen of their own. A learned potential cooled each from a melt, at 10 K/ps from 1,900 to 700 K, at no pressure. r²SCAN relaxed the cells to zero pressure, though a cube keeps a shear stress of about 1 GPa, and aged them: it put a vacancy (neutral, and +2) or a proton at each O, or a hydride beside each metal atom, relaxed, undid that and relaxed again, and kept any form that was over 0.04 eV lower with no O–O or metal–metal bond. A wider search can still find lower ones. A sputtered or ALD film isn't made so, and its structure may differ.", "known_errors": "Against PySCF's r²SCAN with all electrons in 11 small molecules, the gradients at In, Ga and Zn were on average 10 to 12% too small with the usual potentials, and 2 to 4% with semicore ones, which free the next s and p shells. With either they were about 4% too small at O, and 3% too large at H. In four cells of amorphous InGaZnO₄, semicore potentials raised In's by 10%, Ga's by 9% and Zn's by 4%. No value here is corrected for that. In five defects' cells with the usual potentials, a cutoff of 600 eV or four k-points moved an element's in r²SCAN by under 1% on average. No larger cell was tried, and no second code has repeated a film.", "lab_check": "Against seven measured couplings of Zn, Ga and O in crystalline oxides and hydroxides, r²SCAN's median miss was 20%, which misses our bar of 15%, LAK's 20% and HSE06's 18%. r²SCAN's were 20 to 26% too small at three Ga, 43% at the one Zn, and up to 17% too large at three O. With semicore potentials, which we tried afterwards, its median miss was 18%. We found none at In or H, or in a film.", "series": "Quadrupole couplings: single H atoms in oxygen vacancies in amorphous Ga–Zn oxide (Ga:Zn = 1:1)", "cell": {"name": "cell 4, site 148", "atoms_with_no_defect": "Ga36 Zn36 O90", "side_Å": 12.64, "film's_density_g/cm³": 5.17}, "charge": "+1", "hydrogen_is": "H on metal", "metals_about_the_vacant_site_in_the_perfect_film": "Ga2Zn2", "atoms_within_4_Å_of_the_defect_or_described_below,_by_their_numbers_in_this_cell,_xyz_in_Å": "the vacant site: 0.07 -0.22 0.38; H 161: 0.00 0.00 0.00; Ga 21: 0.71 -0.95 -1.10; Ga 10: -1.55 1.03 0.96; O 154: -0.08 1.48 2.05; Zn 51: 1.77 0.85 1.67; Zn 71: 0.83 -2.03 1.78; O 108: 1.11 -2.47 -0.06; O 88: -2.65 0.28 -0.32; O 98: 1.86 0.15 -2.13; O 145: 2.46 -0.97 1.84; O 114: -0.23 -1.49 -2.58; O 138: 2.39 1.98 0.18; Zn 45: 1.64 2.15 -1.62; O 81: -0.19 2.60 -2.04; O 91: -2.35 0.41 2.62; O 147: -1.99 2.72 -0.04; O 150: -0.25 -2.12 3.25; Zn 57: -2.10 -1.66 2.82; O 115: -2.91 -2.31 1.21; Zn 60: 3.35 -2.18 0.50; Ga 22: -3.19 1.81 -1.22; Zn 41: -3.74 -1.29 -0.25; Zn 65: 0.89 -0.34 -3.88", "nuclei": [{"nucleus": "²H of atom 161", "is": "an H on metal", "neighbours_(and_how_many_O_each_metal_has)": "Ga at 1.62 Å (3 O), Ga at 2.10 Å (4 O); nearest O at 2.53 and 2.68 Å", "C_Q_MHz": {"r²SCAN": 0.074, "LAK": 0.077, "HSE06": 0.076}, "η": {"r²SCAN": 0.03, "LAK": 0.04, "HSE06": 0.03}}, {"nucleus": "¹⁷O of atom 154", "is": "the most changed O within 4 Å", "neighbours_(and_how_many_O_each_metal_has)": "Ga at 1.88 Å (4 O), Ga at 1.89 Å (4 O), Zn at 1.99 Å (4 O)", "from_the_defect_Å": 2.38, "in_the_perfect_film": "Ga at 1.81 Å (4 O), Ga at 1.94 Å (5 O), Zn at 2.00 Å (5 O)", "moved_from_there_Å": 0.23, "in_the_perfect_film_in_r²SCAN": {"C_Q_MHz": 5.18, "η": 0.49}, "C_Q_MHz": {"r²SCAN": 6.13, "LAK": 5.74, "HSE06": 6.35}, "η": {"r²SCAN": 0.22, "LAK": 0.24, "HSE06": 0.22}}, {"nucleus": "⁷¹Ga of atom 21", "is": "the nearest metal to an H on metal", "neighbours": "O at 1.83, 1.89 and 1.90 Å; H at 1.62 Å; nearest metal Zn at 2.85 Å", "from_the_defect_Å": 1.62, "in_the_perfect_film": "O at 1.84, 1.85, 1.88 and 1.89 Å; nearest metal Zn at 2.84 Å", "moved_from_there_Å": 0.1, "in_the_perfect_film_in_r²SCAN": {"C_Q_MHz": 16.4, "η": 0.97}, "C_Q_MHz": {"r²SCAN": 17.5, "LAK": 17.3, "HSE06": 18.1}, "η": {"r²SCAN": 0.67, "LAK": 0.66, "HSE06": 0.65}}], "other_atoms_within_4_Å": {"columns": "the atom (and its neighbours), its distance from the defect in Å, C_Q in MHz in the perfect film in r²SCAN, the same here in r²SCAN, LAK and HSE06, and η here in r²SCAN", "rows": ["Ga 10 (4 O and 1 H, was 5 O) 2.10 -20.2 -34.1 -34.4 -35.7 0.97", "Zn 51 (4 O, was 5 O) 2.39 13.7 14.3 14.7 14.5 0.91", "Zn 71 (3 O, was 4 O) 2.41 -27.6 53.5 54.1 54.4 0.55", "O 108 (GaZn3) 2.52 -3.26 -3.56 -3.44 -3.67 0.71", "O 88 (Ga2Zn) 2.68 5.05 5.03 4.68 5.22 0.73", "O 98 (GaZn3) 2.83 -2.78 -2.73 -2.60 -2.86 0.21", "O 145 (Zn4) 2.90 2.69 2.83 2.74 2.88 0.83", "O 114 (Ga2Zn) 2.99 5.74 5.70 5.28 5.94 0.38", "O 138 (Zn4) 3.11 -1.34 -1.18 -1.10 -1.20 0.35", "Zn 45 (4 O) 3.15 23.3 22.4 22.6 22.5 0.42", "O 81 (Ga2Zn) 3.31 5.46 5.39 5.03 5.57 0.56", "O 91 (Ga2Zn) 3.35 3.30 2.26 2.18 2.33 0.67", "O 147 (Ga3Zn) 3.37 3.07 3.04 2.98 3.14 0.71", "O 150 (GaZn2) 3.46 4.80 5.13 4.75 5.28 0.42", "Zn 57 (4 O) 3.57 16.4 13.2 13.3 -13.8 0.99", "O 115 (Zn3, was Zn4) 3.74 -3.21 4.40 4.11 4.57 0.90", "Zn 60 (6 O) 3.82 15.8 15.0 15.4 15.2 0.64", "Ga 22 (4 O) 3.86 -25.5 -23.8 -23.8 -24.9 0.49", "Zn 41 (4 O) 3.96 13.5 13.5 13.7 14.0 0.88", "Zn 65 (4 O) 4.00 21.2 20.5 20.9 20.6 0.12"]}, "run_times": ["r²SCAN ground state, with core levels and field gradients, in VASP, 2 runs (162 atoms): 352 to 410 s each on 16 vCPUs (AMD EPYC, Intel Xeon).", "LAK ground state, with core levels and field gradients, in VASP (162 atoms): 575 s on 16 vCPUs (AMD EPYC).", "HSE06 ground state, with core levels and field gradients, in VASP (162 atoms): 2,358 s on 16 vCPUs (AMD EPYC)."]}